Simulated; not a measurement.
{"material": "amorphous Hf₇₉Zr₁₁Lu₁₀ oxide", "nominal_atomic_percent": {"Hf": 26.78, "Lu": 3.39, "O": 66.1, "Zr": 3.73}, "how_its_cells_were_made": "The learned potential PET-MAD-S 1.6 cooled 6 melts of about 100 atoms (starting temperature 4200 to 4500 K) at 98 to 290 K/ps, with its pressure corrected to DFT's, to 45% of their starting temperature, and then to 300 K in a few ps. VASP, in r²SCAN+rVV10 without spin, then relaxed each glass's atoms and volume at 0 K. Springs kept the hot anions from pairing. So fast a quench leaves more disorder than a real glass has, and the composition may really crystallise or unmix.", "cell": "Number 1 of 5. One cell's values scatter about the glass's.", "atoms_in_the_cell": {"Hf": 27, "Lu": 4, "O": 68, "Zr": 4}, "structure": {"method": "A learned potential's quench, last relaxed in r²SCAN+rVV10 by our DFT code.", "cubic_cell_side_angstrom": 10.824, "positions_angstrom": {"Hf": [[2.45, 3.94, 7.45], [0.19, 0.99, 5.51], [10.63, 2.13, 8.42], [4.55, 1.19, 7.33], [9.28, 10.12, 7.32], [10.78, 6.41, 2.31], [3.17, 4.32, 2.01], [6.35, 10.52, 4.35], [2.69, 1.94, 10.42], [8.59, 5.01, 8.45], [3.48, 9.4, 5.87], [7.07, 8.75, 1.67], [5.89, 2.47, 1.86], [6.15, 5.79, 0.43], [3.74, 6.89, 8.45], [7.86, 2.24, 5.39], [1.5, 9.97, 8.98], [7.25, 1.8, 9.1], [6.31, 5.46, 3.74], [10.03, 0.24, 0.48], [9.38, 7.98, 10.5], [2.56, 7.18, 0.52], [3.06, 1.8, 4.26], [4.07, 10.36, 1.2], [6.58, 7.46, 6.22], [6.4, 9.11, 9.31], [10.42, 4.41, 5.68]], "Lu": [[8.65, 3.64, 0.77], [5.94, 4.32, 6.88], [0.56, 4.97, 10.08], [3.0, 6.32, 4.61]], "O": [[7.17, 2.07, 0.25], [8.6, 3.97, 6.53], [9.81, 2.58, 4.53], [7.06, 4.26, 2.14], [0.49, 0.33, 7.57], [2.46, 8.18, 9.52], [7.64, 6.75, 4.58], [4.57, 0.47, 5.32], [5.21, 6.1, 5.5], [2.83, 8.4, 4.27], [0.19, 8.01, 3.59], [10.1, 10.05, 5.27], [2.84, 10.75, 10.39], [1.94, 5.83, 8.58], [7.9, 5.3, 10.47], [10.13, 6.54, 5.84], [8.34, 9.13, 8.85], [5.99, 0.25, 8.74], [10.62, 4.75, 7.76], [3.56, 2.7, 6.16], [4.15, 5.04, 7.76], [8.28, 8.56, 6.38], [9.53, 3.42, 9.61], [7.82, 9.22, 3.55], [9.87, 6.6, 9.08], [2.03, 6.19, 2.51], [1.49, 3.22, 9.13], [2.48, 5.14, 0.28], [0.72, 1.07, 10.0], [0.23, 10.26, 1.9], [5.73, 10.16, 2.44], [0.52, 7.02, 0.38], [1.66, 5.25, 6.01], [9.03, 0.84, 9.17], [4.46, 1.48, 0.7], [10.74, 9.45, 10.15], [6.35, 2.13, 6.98], [1.03, 1.32, 3.67], [2.73, 8.83, 1.63], [0.84, 2.75, 6.53], [9.36, 1.47, 6.81], [10.46, 4.92, 3.69], [2.08, 3.64, 3.72], [5.48, 9.33, 0.21], [3.19, 0.21, 2.91], [5.37, 8.11, 7.93], [2.75, 7.66, 6.78], [7.23, 7.67, 10.58], [7.59, 0.2, 5.81], [6.91, 1.57, 3.58], [5.43, 8.92, 5.35], [4.5, 6.71, 10.38], [7.12, 6.06, 7.56], [3.27, 10.41, 7.67], [9.82, 1.97, 1.55], [2.0, 10.71, 5.26], [6.63, 3.85, 4.87], [1.91, 2.75, 1.27], [3.79, 2.37, 8.73], [4.34, 2.72, 3.07], [6.27, 6.89, 2.09], [8.43, 9.85, 0.64], [9.08, 7.4, 1.67], [10.53, 4.57, 1.24], [6.97, 3.73, 8.75], [4.37, 5.44, 3.21], [4.93, 4.13, 0.85], [0.14, 8.76, 7.64]], "Zr": [[0.58, 6.85, 7.37], [9.25, 8.21, 4.61], [1.57, 9.77, 3.25], [0.28, 3.05, 2.75]]}}, "density": {"method": "The volume that VASP's r²SCAN+rVV10 gave after the learned potential's quench.", "known_error": "It was 4% from the measured density (root mean square) in 45 oxide glasses and dense films.", "g_per_cm3": 9.13}, "thermal_conductivity": {"method": "Calculated by the harmonic theory of Allen and Feldman, in r²SCAN+rVV10 without spin, by our plane-wave PAW DFT code. That relaxed the cell's atoms again at its volume, to 0.003 eV/Å, and found its force constants by perturbation theory, at 500 eV and Γ. They were interpolated to 4×4×4 wavevectors, with the long-ranged forces of the Born charges. A mode's diffusivity sums its couplings to the others by the heat flux, and we gave that sum's delta function a Gaussian's standard deviation of 1.1 meV, which is four spacings of the lower half of the modes. The modes have Bose–Einstein statistics, and the structure is frozen at every temperature. Anharmonicity, the long free paths of sound waves, any electrons' heat and a film's interfaces are left out.", "known_error": "It usually reads low, and it failed its check on films. For about 55 bulk oxide glasses at room temperature, it gave a median 0.8 of the measured value, and 0.65 to 1.1 for eight in ten. About a quarter of those were measured as diffusivities, which we multiplied by our own heat capacities. For 19 oxide and nitride films the median was 0.8 too, but that range was 0.5 to 1.6, and it predicted the changes between one laboratory's films no better than assuming none. In–Zn and In–Ga–Zn oxides read 0.45 to 0.75, and no oxide of Hf or Zr could be checked. Other temperatures are nearly unchecked, and the cold values can be much lower still, as Si₃N₄'s was at 100 K.", "at_300_k_w_per_m_k": 0.888, "along_x_y_and_z_at_300_k_w_per_m_k": [0.88, 0.931, 0.853], "by_temperature_w_per_m_k": {"100 K": 0.438, "150 K": 0.606, "200 K": 0.732, "250 K": 0.823, "300 K": 0.888, "400 K": 0.968, "500 K": 1.01, "600 K": 1.04}}, "dielectric_response": {"method": "Perturbation theory in r²SCAN+rVV10 by our DFT code, on a shifted 2×2×2 mesh, with the ions' part from the harmonic modes at Γ. One soft mode can dominate that part in a cell.", "known_error": "These weren't themselves checked against measurements. In 356 oxide cells both constants were a median 2% above those of a method in VASP, whose static constant erred by about 25% against measured oxides. That one was 1.6 to 1.8 times too high for five of nine films with much La or Zr, and only 0.4 to 0.6 of the four highest measured constants, those of Nb₂O₅, SrTa₂O₆, LaLuO₃ and a bismuth borate.", "electronic_dielectric_constant": 4.44, "static_dielectric_constant": 19.4, "mean_born_charges_e": {"Hf": 5.04, "Lu": 3.77, "O": -2.53, "Zr": 5.22}}, "notes_on_the_results": {"remarks": ["3 of the 6 melts showed Bragg peaks at first, and ended amorphous only when cooled again, faster.", "One melt gave no relaxation. The relaxation stalled."]}, "run_times": ["r²SCAN+rVV10 relaxation, perturbation theory with a field and Allen–Feldman sums in our DFT code (103 atoms): 861 s on 16 vCPUs (AMD EPYC)."]}